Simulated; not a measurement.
{"formula": "BaRu2As2", "space_group": "I4/mmm", "property": "vacancy", "of": {"defect": "Ba vacancy", "charge": 0}, "method": {"name": "r²SCAN supercell, relaxed in a fixed cell", "program": "dft", "known_error": "In 25 pure metals the vacancy's energy was 0.3 eV from the measured one on average and up to 1.1 eV off; no alloy or metallic compound was checked, and of magnetic compounds only two oxides, whose O vacancies were 0.3 and 0.9 eV too high."}, "notes": ["It is in a supercell of 50 atoms that repeats every 9.3 Å.", "In the compound the chemical potential of Ba is at most its element's, and wherever it is lower, the vacancy costs less by as much."], "structure": {"cell": {"a": 4.163, "c": 12.396}, "sites": [["Ba", "2a", 0, 0, 0], ["Ru", "4d", 0, 0.5, 0.25], ["As", "4e", 0, 0, 0.349]], "relaxed_in": "r²SCAN", "starting_structure": "a calculated one from the Materials Project"}, "values": {"formation_energy_with_its_atom_put_in_its_element_eV": 3.3, "the_same_with_no_atom_moved_eV": 3.44, "element_as": "bcc Ba (space group Im-3m)", "change_of_net_moment_muB": 0.0}, "ground_state": {"method": "r²SCAN", "program": "dft", "energy_above_hull_meV_per_atom": 0, "magnetic_order": "none"}, "notes_on_the_results": {"notes": ["Relaxing moves the nearest atoms: 8 As by 0.01 Å outwards on average; 8 Ru by 0.04 Å outwards; 4 Ba by 0.18 Å inwards.", "A learned potential (PET-OMat) gave DFT its first guess, and found no other low minimum by pushing the atoms around this vacancy."]}, "run_times": {"this_property": ["The learned potential PET-OMat, relaxations of a supercell with a vacancy (49 atoms, 1 defect position): 26 s on 16 vCPUs (Intel Xeon).", "r²SCAN relaxation in a fixed cell, 2 runs (18 k-points, 4 steps): 54 s (49 atoms) and 96 s (50 atoms) on 16 vCPUs (Intel Xeon).", "r²SCAN single point, 5 runs: from 43 s (5 atoms, 1,750 k-points) to 4.6 min (49 atoms, 175 k-points) on 16 vCPUs, summing to 8.6 min.", "r²SCAN single point (5 atoms, 180 k-points): 18 s on 4 vCPUs (Intel Xeon).", "Together these used 3.1 vCPU-hours.", "Its runs, timed or not, include those on the perfect crystal, but not any shared ones behind its element's energy."]}}